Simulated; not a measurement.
{"formula": "CsUOsO6", "space_group": "Imma", "property": "altermagnetism and spin splitting", "method": {"name": "r²SCAN", "program": "dft", "known_error": "Its classing of a given order agreed with a second analysis for all 137 antiferromagnets in our tests, and r²SCAN overstated the largest splitting by 40% in the one metal that we set against photoemission (Yang et al., arXiv:2405.12575)."}, "notes": ["These values belong to the calculated collinear order, which may well not be the real one, and another order would have others.", "The remaining notes are on the crystal's structure and ground state.", "The ground state's two gaps alone don't show whether spin–orbit coupling has inverted the bands.", "With spin–orbit coupling a gap in r²SCAN is usually too narrow, unless the bands are inverted, so it needn't be nearer the real one than the gap without.", "The magnetic orders were compared without spin–orbit coupling, which is strong on Os, and can change which is lowest.", "r²SCAN can choose the wrong magnetic order, or give one to a crystal that really has none."], "caution": "Some of these results are doubtful; see the notes after them.", "structure": {"cell": {"a": 7.297, "b": 7.845, "c": 10.603}, "sites": [["Cs", "4e", 0, 0.25, 0.6087], ["U", "4a", 0, 0, 0], ["Os", "4c", 0.25, 0.25, 0.25], ["O", "4e", 0, 0.25, 0.2936], ["O", "4e", 0, 0.25, 0.9235], ["O", "16j", 0.2037, 0.0741, 0.1237]], "relaxed_in": "r²SCAN", "starting_structure": "a calculated one from the Alexandria database"}, "values": {"is_altermagnet": true, "largest_spin_moment_within_a_sphere_μB": 0.99, "wave_type": "d", "mean_splitting_in_the_top_1_eV_of_filled_states_eV": 0.036, "mean_splitting_in_the_bottom_1_eV_of_empty_states_eV": 0.045, "largest_splitting_in_those_filled_states_eV": 0.256, "is_clearly_below_other_sorts_of_order": false, "best_other_order_less_best_altermagnet_meV_per_magnetic_atom": 0.4}, "ground_state": {"method": "r²SCAN", "program": "dft", "energy_above_hull_meV_per_atom": 0, "magnetic_order": "antiferromagnetic"}, "notes_on_the_results": {"notes": ["In the calculated order, spins are opposed in all of the Os–Os pairs at 3.65 Å. The real crystal's pattern can be another.", "It is an altermagnet, of d-wave type. No translation or inversion takes one spin's atoms to the other's, but a twofold rotation does. So the two spins' bands are split, with a sign that changes across two surfaces through Γ. Of the orders that were searched, the best that isn't an altermagnet lies within 1 meV per Os of it, which is too close to rank. That compares the best order of each sort on the structure and k-points of the search's rougher runs, and so leaves out what each gains by relaxing. An order that alternates from cell to cell is no altermagnet. For each of the 4 distinct ways to double the cell, the one that is most like this order was also run, with no atom moved from this order's own relaxed structure. The lowest of those, which alternates across the (011) planes, lies within 1 meV per Os of it, which is too close to rank. The energy that is given for the best other order counts the lowest of the doubled cells too.", "The splittings leave out spin–orbit coupling, and are between each band and the same band of the other spin at its k-point. A mean splitting is over a mesh of 251 k-points that is skewed to keep off the planes where symmetry allows no splitting. The largest splitting found in the top 1 eV of the filled states is 0.26 eV, between −0.62 and −0.37 eV from the valence top, at the zone-boundary point k = (0.5, 0, 0.5). Bands are paired in order of energy, which understates a splitting where they cross. Here k is in the reciprocal axes of the conventional cell. Spin–orbit coupling can quench or turn the moments of Os, so the real order is unsure.", "The remaining notes are on the crystal's structure and ground state.", "Without a U, the gap in r²SCAN of a compound with moments on an open d shell can be several times too narrow."]}, "run_times": {"this_property": ["r²SCAN single point with band energies (18 atoms, 5×5×5 k-mesh, bands at 125 k-points, spin-polarised): 16 s on 16 vCPUs (AMD EPYC).", "r²SCAN single point, 5 runs (spin-polarised): from 9 s (18 atoms, 4×4×4 k-mesh) to 72 s (36 atoms, 32 k-points) on 16 vCPUs (Intel Xeon), summing to 3.0 min.", "Together these used 53 vCPU-minutes."]}}